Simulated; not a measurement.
{"formula": "BaCu3Ga", "space_group": "Imma", "property": "Bader charges", "method": {"name": "r²SCAN, with Bader's analysis of the density", "program": "our DFT code", "known_error": "In our tests on over 100 crystals, our DFT code's and VASP's mean charges of an element differed by 0.01 e in the median, and by about 0.3 e at most, in perchlorates, where our DFT code's match a calculation with all the electrons."}, "notes": ["A Bader charge is not an oxidation state: in a salt it's usually smaller, and in an alloy it also counts how the atoms share the space.", "Our own script averages the atoms' charges, and gives any maximum of the density on a bond between two like atoms of a non-metal or metalloid to those atoms.", "Electrons between the atoms, as in an electride, count as an atom's unless the density has a maximum there."], "values": {"mean_charges_e": {"Ba": 1.23, "Cu": -0.34, "Ga": -0.23}, "mean_basin_volumes_Å3": {"Ba": 27.1, "Cu": 17.8, "Ga": 20.3}}, "structure": {"cell": {"a": 5.741, "b": 9.126, "c": 7.696}, "sites": [["Ba", "4e", 0, 0.25, 0.4143], ["Cu", "4e", 0, 0.25, 0.8829], ["Cu", "8g", 0.25, 0.5659, 0.25], ["Ga", "4a", 0, 0, 0]], "relaxed_in": "r²SCAN", "starting_structure": "a calculated one from the Alexandria database"}, "ground_state": {"method": "r²SCAN", "program": "our DFT code", "energy_above_hull_meV_per_atom": 67, "magnetic_order": "none"}, "run_times": {"this_property": ["Our DFT code, r²SCAN single point with Bader charges (10 atoms, 500 k-points): 49 s on 4 vCPUs (AMD EPYC)."]}}